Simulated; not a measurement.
{"formula": "Y3Cu", "space_group": "P4/mmm", "property": "electric field gradients and quadrupole couplings", "method": {"name": "r²SCAN", "program": "dft", "known_error": "In our tests on 74 crystals, none a known magnet or with a U, 83 quadrupole couplings lay typically 10% from the measured ones, but small ones can be far off, and in four salts with nearly degenerate d orbitals Fe's Mössbauer splittings were mostly 1.6 to 3 times too large."}, "notes": ["The gradients are for atoms at rest. Vzz is the tensor's principal value of largest size. A coupling is the size of eQVzz/h, for the isotope's tabulated quadrupole moment Q (Stone, IAEA, INDC(NDS)-0833, 2021). A site's number counts its element's sites in the structure's order.", "The gradients are those of the magnetic state, whose order, uneven filling of the orbitals or slight distortion can give a site a gradient or an asymmetry that the structure's symmetry forbids. Where it makes a site's atoms differ, the largest is given. An NQR line leaves out the hyperfine field of that order, which would split it.", "The remaining notes are on the crystal's structure and ground state.", "r²SCAN can give a metal moments that are too large, or that the real one lacks, and can choose the wrong order."], "caution": "Some of these results are doubtful; see the notes after them.", "structure": {"cell": {"a": 3.501, "c": 8.918}, "sites": [["Y", "1a", 0, 0, 0], ["Y", "2h", 0.5, 0.5, 0.3097], ["Cu", "1b", 0, 0, 0.5]], "relaxed_in": "r²SCAN", "starting_structure": "a calculated one from the Alexandria database"}, "values": {"sites": {"Y1": {"Vzz_1e21_V_per_m2": -2.94, "asymmetry": 0.02}, "Y2": {"Vzz_1e21_V_per_m2": -1.9, "asymmetry": 0.25}, "Cu": {"Vzz_1e21_V_per_m2": -0.3, "asymmetry": 0.76, "Vzz_axis": "at right angles to c", "isotope": "63Cu", "quadrupole_coupling_size_MHz": 1.61, "highest_NQR_line_MHz": 0.881}}}, "ground_state": {"method": "r²SCAN", "program": "dft", "energy_above_hull_meV_per_atom": 59, "magnetic_order": "antiferromagnetic"}, "notes_on_the_results": {"notes": ["At Cu, a coarser mesh of k-points changes the gradient by 12%.", "By Löwdin's projections, Cu's d orbitals hold 9.70 electrons, and dxy + dx²−y² − (dxz + dyz)/2 − dz² is 0.00, with z along the axis of Vzz. These counts move charge from anions to cations, so they compare only between sites with like neighbours, and to about 0.03 electron. A positive imbalance makes Vzz more positive, but uneven p orbitals, which aren't counted, often outweigh it.", "At Y1 and Y2, a coarser mesh of k-points may change the gradient by up to a quarter, or by 0.04 × 10²¹ V/m² where it is small.", "The remaining notes are on the crystal's structure and ground state.", "Another structure of this formula, one from Alexandria in space group Pnma, lies 47 meV per atom below the crystal.", "In its magnetic order, a distortion strains the crystal by up to 0.6% and shifts atoms by up to 0.05 Å, which is averaged out in the structure that is given."]}, "run_times": {"this_property": ["r²SCAN single point with electric field gradients, 2 runs (16 atoms, spin-polarised): 54 s (480 k-points) and 96 s (210 k-points) on 16 vCPUs.", "r²SCAN single point (16 atoms, 512 k-points, spin-polarised): 4.1 min on 16 vCPUs (Intel Xeon).", "Together these used 1.8 vCPU-hours."]}}